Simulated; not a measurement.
{"formula": "Nb4C2SbP", "space_group": "P-6m2", "property": "Bader charges", "method": {"name": "r²SCAN, with Bader's analysis of the density", "program": "our DFT code", "known_error": "In our tests on over 100 crystals, our DFT code's and VASP's mean charges of an element differed by 0.01 e in the median, and by about 0.3 e at most, in perchlorates, where our DFT code's match a calculation with all the electrons."}, "notes": ["Sites are numbered by element in the order of the structure's list, and are given only where an element's atoms differ by 0.05 e or more.", "A Bader charge is not an oxidation state: in a salt it's usually smaller, and in an alloy it also counts how the atoms share the space.", "Our own script averages the atoms' charges, and gives any maximum of the density on a bond between two like atoms of a non-metal or metalloid to those atoms.", "Electrons between the atoms, as in an electride, count as an atom's unless the density has a maximum there.", "The values leave out spin–orbit coupling."], "values": {"mean_charges_e": {"Nb": 1.45, "C": -1.87, "Sb": -0.79, "P": -1.28}, "charges_of_unlike_sites_e": {"Nb1": 1.55, "Nb2": 1.35}, "mean_basin_volumes_Å3": {"Nb": 12.8, "C": 11.9, "Sb": 24.6, "P": 18.8}}, "structure": {"cell": {"a": 3.327, "c": 12.336}, "sites": [["Nb", "2g", 0, 0, 0.3608], ["Nb", "2h", "1/3", "2/3", 0.1776], ["C", "2i", "2/3", "1/3", 0.2646], ["Sb", "1a", 0, 0, 0], ["P", "1d", "1/3", "2/3", 0.5]], "relaxed_in": "r²SCAN", "starting_structure": "a calculated one from the Open Quantum Materials Database"}, "ground_state": {"method": "r²SCAN", "program": "our DFT code", "energy_above_hull_meV_per_atom": 45, "magnetic_order": "none"}, "run_times": {"this_property": ["Our DFT code, r²SCAN single point with Bader charges (8 atoms, 900 k-points): 30 s on 4 vCPUs (Intel Xeon)."]}}